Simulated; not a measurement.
{"formula": "ZrSiO4", "space_group": "I4_1/a", "property": "point defect", "of": {"defect": "O vacancy"}, "method": {"name": "r²SCAN supercell at one k-point, searched from several starting structures in PBEsol, corrected for its size, and set against HSE06's band edges", "program": "VASP 6.6.1, with our DFT code for the band edges and the permittivity, our DFT code for the search for higher spins, and pydefect 0.10.1 for the correction", "known_error": "Seven anion vacancies' levels were 0.6 eV from measured ones on average; formation energies were 0.5 eV off for Schottky and Frenkel pairs, nearly all in halides, and a like calculation of neutral oxygen vacancies was 0.8 eV off."}, "notes": ["Charges from +2 to −2 were calculated, in a supercell of 96 atoms whose images lie 9.5 Å apart. There, at one mean-value k-point, away from Γ, VASP relaxed eight defect structures with PBEsol, and then, with r²SCAN, the best at each charge that the defect held. A relaxation stops, often at its first step in the second functional, once it is predicted to gain under 4 meV more in the first or 8 meV in the second, and that gain is counted. One that runs out of steps may have up to 50 meV left. The size correction (after Kumagai and Oba) uses a static permittivity of 13.6 to 15.6 by axis.", "The remaining notes are on the crystal's structure and ground state.", "The measured crystal that matches it was made under high pressure, and may be only metastable at normal pressure.", "A real form can lie above another if it is made at high pressure or temperature. DFT can also misrank two forms, as r²SCAN puts rutile above anatase, and hcp Co above bcc.", "The gap in r²SCAN is typically 20 to 30% too narrow, by our tests."], "caution": "Some of these results are doubtful; see the notes after them.", "structure": {"origin_choice": 2, "cell": {"a": 4.739, "c": 10.534}, "sites": [["Zr", "4a", 0, 0.25, 0.125], ["Si", "4b", 0, 0.25, 0.625], ["O", "16f", 0.1569, 0.0087, 0.2977]], "relaxed_in": "r²SCAN", "starting_structure": "a measured one from the Crystallography Open Database"}, "values": {"host_band_gap_eV": 5.98, "stable_charges": [2, 0, -1, -2], "transition_levels": [{"charges": "+2/0", "above_valence_band_eV": 3.77, "below_conduction_band_eV": 2.21}, {"charges": "0/-1", "above_valence_band_eV": 5.28, "below_conduction_band_eV": 0.7}, {"charges": "-1/-2", "above_valence_band_eV": 5.97, "below_conduction_band_eV": 0.01}], "formation_energy_with_fermi_level_at_valence_band_top_eV": {"+2": -5.92, "+1": -1.88, "0": 1.61, "-1": 6.89, "-2": 12.86}, "formation_energy_with_fermi_level_in_mid_gap_eV": 0.06, "growth_for_these_energies": {"favours_the_defect": "most", "chemical_potentials_from_elements_at_0_K_eV": {"O": -4.53}, "in_equilibrium_with": ["the phases into which the crystal would decompose, in its place", "elemental Si", "solid ZrO₂ from the Materials Project"]}, "opposite_growth": {"chemical_potentials_from_elements_at_0_K_eV": {"O": -1.1}, "in_equilibrium_with": ["the phases into which the crystal would decompose, in its place", "O₂ gas at 1000 K and 1 bar"], "adds_to_formation_energy_eV": 3.43}, "unpaired_electrons": {"+2": 0, "0": 0, "-1": 1, "-2": null}, "capture_of_a_carrier": {"charge_before": 0, "captures": "hole", "zero_phonon_line_eV": 3.49, "relaxation_energy_eV": 1.6, "mean_phonon_energy_meV": 58, "huang_rhys_factor": null, "classical_barrier_to_nonradiative_capture_eV": 0.56, "emission_peak_if_radiative_eV": 1.89, "emission_width_at_300_K_eV": 0.8}}, "ground_state": {"method": "r²SCAN", "program": "our DFT code", "energy_above_hull_meV_per_atom": 69, "magnetic_order": "none"}, "notes_on_the_results": {"notes": ["Aligned by the mean electrostatic potential, HSE06's valence-band top lies 0.83 eV below r²SCAN's, and its conduction-band bottom 0.41 eV above r²SCAN's, whose gap is 4.74 eV with the supercell's settings. Unless it is said below, a deep level stays put while those edges move, so its depth changes by that edge's shift.", "The level (+2/0) takes more than one electron at once (negative U), and there the charge +1 lies 0.28 eV higher.", "At a charge of +2, its nearest Si (at first 1.65 Å away) moves about 0.85 Å outwards. At a charge of 0, its nearest Si (at first 1.65 Å away) moves about 0.2 Å inwards. At a charge of −1, with one unpaired electron and 66% of the atoms' spin on one Zr, its nearest Si (at first 1.65 Å away) moves about 0.2 Å inwards. At a charge of −2, its nearest Si (at first 1.65 Å away) moves about 0.2 Å inwards.", "These energies put the crystal 28 meV per atom above its competing phases of other formulas, which is within the functional's error, so it is taken as level with them, which narrows the chemical potentials' range or fixes them.", "Where a closed shell's last filled and first empty orbitals lay close in energy and were at least partly localised, our DFT code relaxed it in r²SCAN both without spin and as a triplet. For the charge of −2, where they lay 0.13 eV apart, the triplet puts an electron into the conduction band, and so isn't counted as a state of the defect; its total energy is 0.16 eV lower than the closed shell's. With the true, wider gap the defect might hold such a triplet, so the spin at −2 is unsure in r²SCAN. No state with opposed spins and no net moment was sought.", "At a charge of 0 the defect can capture a hole from the valence-band top, which frees 3.49 eV. The atoms then move, by 6.1 amu^½ Å in mass-weighted distance, and give 1.60 eV to phonons, so the emission peaks at 1.89 eV. Of that relaxation, 0.38 eV is the correction for the cell's size, mostly for the ions' polarisation beyond it. The motion and its forces are only those within the cell. By the forces that set off that motion, the phonons' mean energy is 58 meV, and so the Huang–Rhys factor is 28. That makes the band 0.72 eV wide at half its height in the cold, and 0.80 eV at 300 K. The two states' parabolas cross 0.56 eV up, which is the classical barrier to capture without light. Any error in HSE06's gap passes into these energies. This capture is at the level (+1/0), 3.49 eV above the valence-band top and 2.49 eV below the conduction-band bottom. That isn't among the levels above, since the state at a charge of +1 misses being stable by 0.28 eV where it comes nearest. In that state, with one unpaired electron and 81% of the atoms' spin on two Zr, its nearest Si (at first 1.65 Å away) moves about 0.8 Å outwards. Stiff modes rule the phonons' mean energy, and far softer ones the atoms' motion, so that Huang–Rhys factor can't be trusted. The hole is taken from its band's edge, though by this method it first traps itself in this crystal, by 0.44 eV, which would lower the zero-phonon line by as much. In our tests in GaN, this method's emission peaks were 0.15 to 0.9 eV too low.", "That near the conduction-band bottom, and at so high a charge, (−1/−2) may not lie in the gap at all, given the error of the correction for the cell's size.", "O₂ is taken as no richer than at 1000 K and 1 bar, and all else is at 0 K. With the Fermi level less than 2.96 eV above the valence-band top its energy is below zero, so it would form until it had pushed the Fermi level back.", "The level (−1/−2) lies inside r²SCAN's own conduction band, and would leave the gap if it moved with that edge to HSE06's. By this method, the last electron at a charge of −1 and −2 is bound hardly more deeply, if at all, than one that traps itself in the perfect crystal, which gains 0.70 eV with its self-interaction avoided. So it may belong or pass to the host, and those charges may not be stable. HSE06 often makes so wide a gap too narrow, by a few tenths of an eV or, in the widest, by over 2 eV, so levels may lie further from one edge or both than is given, and one just inside the true gap may be missed. The edges' error also passes into the formation energies of charged states, and of those with a shallow or localised carrier.", "The remaining notes are on the crystal's structure and ground state.", "The crystal lies 69 meV per atom above another structure of this formula, a measured one (COD 9005518) in space group I4_1/amd."]}, "run_times": {"this_property": ["Our DFT code, r²SCAN single point (12 atoms, 75 k-points): 5 s on 4 vCPUs (AMD EPYC).", "Our DFT code, HSE06 single point with band energies (12 atoms, 4×4×4 k-mesh, bands at 2 k-points): 21 s on 16 vCPUs (AMD EPYC).", "Our DFT code, r²SCAN single point with band energies (12 atoms, 147 k-points, bands at 4 k-points): 6 s on 4 vCPUs (AMD EPYC).", "Our DFT code, r²SCAN DFPT Γ-point phonons, permittivity and Born charges with their ground state (12 atoms, 75 k-points, further k-points of its own for the field's response): 12 s on 16 vCPUs (AMD EPYC).", "pydefect, finite-size charge corrections, 14 runs: 2 to 4 s each on 4 vCPUs (AMD EPYC), summing to 38 s.", "Our DFT code, r²SCAN relaxation of a supercell's atoms, to compare its spins, 2 runs (95 atoms, 1 k-point): 1.7 min (8 steps) and 4.2 min (spin-polarised, 6 steps) on 4 vCPUs (Intel Xeon).", "Its runs, timed or not, include those on the perfect crystal, and any on an element, but not those behind its hull of competing phases."]}}